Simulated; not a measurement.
{"formula": "PuIr2", "space_group": "Fd-3m", "property": "altermagnetism and spin splitting", "method": {"name": "r²SCAN", "program": "dft", "known_error": "Its classing of a given order agreed with a second analysis for all 137 antiferromagnets in our tests, so it is as sure as the calculated order and structure."}, "notes": ["The values leave out spin–orbit coupling.", "The remaining notes are on the crystal's structure and ground state.", "A partly filled 5f shell has several states in r²SCAN, and a calculation can end in one that is up to 0.1 eV per atom above the lowest, with another gap and another ranking of the magnetic orders. In our tests, r²SCAN's volumes for metals with moments on plutonium ran from 6% too small to 10% too large.", "The moments on plutonium are the spins alone, without the orbital moment, which opposes the spin and is usually as large or larger. The real moments on plutonium, and their order, may be quite different, and in many such metals they vanish. With five 5f electrons plutonium's real moment is about 1 μB at most, and with six it is zero, so a larger spin here doesn't mean a larger real moment.", "DFT can miss strong correlation in the 5f bands of plutonium, so the real states at the Fermi level may be quite different.", "r²SCAN can give a metal moments that are too large, or that the real one lacks, and can choose the wrong order."], "caution": "The crystal's structure or ground state is in some doubt; see the notes after the results.", "structure": {"origin_choice": 2, "cell": {"a": 7.562}, "sites": [["Pu", "8a", 0.125, 0.125, 0.125], ["Ir", "16d", 0.5, 0.5, 0.5]], "relaxed_in": "r²SCAN", "starting_structure": "a measured one from the Crystallography Open Database"}, "values": {"is_altermagnet": false, "largest_spin_moment_within_a_sphere_μB": 4.67}, "ground_state": {"method": "r²SCAN", "program": "dft", "energy_above_hull_meV_per_atom": 0, "magnetic_order": "antiferromagnetic"}, "notes_on_the_results": {"notes": ["In the calculated order, spins are opposed in 3/4 of the Pu–Pu pairs at 3.27 Å. The real crystal's pattern can be another.", "It isn't an altermagnet, since a translation takes one spin's atoms to the other's, which makes the two spins' bands the same at every k-point. None of the orders that were searched is one.", "The remaining notes are on the crystal's structure and ground state.", "In its magnetic order, a distortion strains the crystal by up to 0.6%, which is averaged out in the structure that is given."]}}